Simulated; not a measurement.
{"formula": "CsVF4", "space_group": "P2/c", "property": "phonon spectrum", "method": {"name": "harmonic phonons by finite displacements in r²SCAN+U", "program": "The DFT code for the forces and phonopy 4.13 for the interpolation, with our own scripts for the force constants and sums", "known_error": "In our tests of r²SCAN on magnetic insulators, mostly with a U, the highest optical frequency at Γ, without any longitudinal shift, was typically 1% from the measured one and at worst 35% (17 crystals), and the entropy, which lacks the spins' part, up to 22% too low (4)."}, "notes": ["The force constants are from frozen waves at 8 distinct wavevectors, on a superlattice that is at least 13 Å across.", "The LO–TO splitting is from Born charges and ε∞ found by perturbation theory with PBEsol+U, on the crystal as relaxed in PBEsol+U, with a U of 2.4 eV on V, so the longitudinal modes and the highest frequency are less sure than the rest.", "The optical frequencies at Γ are without the shift of the longitudinal modes.", "The sums over the modes are given whether or not the crystal survives to each temperature, and leave out anharmonicity, thermal expansion and the spins' part.", "An instability between the calculated wavevectors could be missed, as could a weak one to a uniform strain.", "The Debye temperature is that of a Debye spectrum with the same mean frequency, and can lie far from the usual one, which rests on the sound waves.", "The dispersion's lines are in the reciprocal axes of the conventional cell, and run from Γ up to the wave that doubles the primitive cell. A point with * is interpolated, which is least sure for the lowest branches, and can make a real mode imaginary. At ζ = 0 the longitudinal modes have their shift for that direction.", "Wavevectors q are in the reciprocal axes of the conventional cell.", "The remaining notes are on the crystal's structure and ground state.", "In our tests on five chlorides and bromides, the gap in r²SCAN with a U was up to 1.5 eV too narrow. We have tested no fluoride, whose gap may be several eV too narrow.", "r²SCAN+U can choose the wrong magnetic order, or give one to a crystal that really has none.", "With a U, an order of the d orbitals can distort a crystal far more than it really does."], "caution": "Some of these results are doubtful; see the notes after them.", "values": {"has_imaginary_modes": false, "highest_frequency_cm-1": 662, "optical_frequencies_at_gamma_cm-1": [30, 43, 44, 45, 47, 68, 69, 71, 72, 81, 82, 82, 84, 87, 96, 97, 104, 105, 106, 108, 120, 160, 168, 169, 170, 171, 173, 175, 176, 179, 180, 180, 181, 198, 200, 212, 217, 232, 235, 243, 252, 252, 256, 265, 266, 268, 270, 271, 284, 385, 391, 419, 421, 473, 474, 477, 481, 484, 484, 491, 493, 534, 537, 540, 543, 549, 579, 586, 603], "highest_longitudinal_frequency_at_gamma_cm-1": 653, "frequencies_at_zone_boundary_cm-1": {"q = (1/2, 0, 1/2)": [35, 35, 38, 38, 44, 44, 65, 65, 69, 69, 72, 72, 78, 78, 81, 81, 88, 88, 94, 94, 123, 123, 132, 132, 151, 151, 163, 163, 172, 172, 173, 173, 184, 184, 190, 190, 206, 206, 229, 229, 234, 234, 246, 246, 253, 253, 265, 265, 278, 278, 302, 302, 352, 352, 405, 405, 476, 476, 481, 481, 491, 491, 509, 509, 538, 538, 545, 545, 592, 592, 603, 603], "q = (0, 0, 1/2)": [38, 38, 41, 41, 45, 45, 64, 64, 72, 72, 75, 75, 76, 76, 85, 85, 87, 87, 91, 91, 122, 122, 138, 138, 152, 152, 164, 164, 168, 168, 171, 171, 185, 185, 191, 191, 207, 207, 220, 220, 238, 238, 244, 244, 258, 258, 269, 269, 278, 278, 299, 299, 351, 351, 404, 404, 474, 474, 482, 482, 483, 483, 512, 512, 537, 537, 546, 546, 598, 598, 603, 603], "q = (0, 1/2, 0)": [40, 44, 45, 46, 46, 48, 52, 53, 53, 54, 69, 72, 82, 84, 85, 91, 95, 97, 98, 100, 102, 122, 125, 126, 161, 163, 168, 169, 173, 174, 177, 178, 179, 181, 181, 184, 189, 200, 203, 214, 229, 232, 247, 252, 256, 258, 263, 267, 271, 281, 284, 289, 385, 392, 412, 414, 450, 456, 459, 481, 483, 483, 491, 492, 531, 564, 567, 569, 577, 584, 602, 662], "q = (1/2, 1/2, 1/2)": [42, 42, 47, 47, 53, 53, 61, 61, 65, 65, 74, 74, 82, 82, 84, 84, 93, 93, 103, 103, 120, 120, 139, 139, 151, 151, 161, 161, 173, 173, 174, 174, 183, 183, 183, 183, 200, 200, 232, 232, 233, 233, 246, 246, 256, 256, 272, 272, 286, 286, 301, 301, 344, 344, 402, 402, 454, 454, 461, 461, 491, 491, 496, 496, 567, 567, 580, 580, 600, 600, 606, 606], "q = (0, 1/2, 1/2)": [42, 42, 47, 47, 55, 55, 63, 63, 66, 66, 71, 71, 84, 84, 88, 88, 93, 93, 100, 100, 120, 120, 146, 146, 148, 148, 159, 159, 172, 172, 176, 176, 179, 179, 187, 187, 199, 199, 224, 224, 240, 240, 244, 244, 260, 260, 274, 274, 286, 286, 297, 297, 342, 342, 401, 401, 453, 453, 463, 463, 482, 482, 498, 498, 565, 565, 588, 588, 600, 600, 606, 606], "q = (1/2, 0, 0)": [44, 44, 50, 51, 61, 62, 64, 64, 65, 66, 66, 67, 77, 78, 79, 79, 108, 108, 109, 109, 124, 127, 129, 131, 156, 157, 157, 157, 170, 170, 172, 172, 186, 188, 190, 192, 211, 212, 213, 216, 238, 240, 242, 243, 269, 272, 274, 274, 298, 301, 307, 312, 340, 342, 348, 350, 476, 477, 480, 480, 500, 502, 504, 506, 540, 541, 542, 543, 608, 608, 611, 612], "q = (1/2, 1/2, 0)": [47, 47, 52, 52, 61, 62, 62, 64, 66, 67, 70, 70, 84, 86, 88, 89, 108, 109, 110, 112, 122, 126, 127, 130, 150, 152, 154, 156, 174, 174, 183, 183, 185, 186, 189, 189, 209, 210, 214, 215, 238, 242, 242, 244, 274, 278, 280, 282, 298, 302, 304, 312, 336, 338, 342, 344, 455, 456, 457, 457, 495, 497, 498, 499, 582, 582, 583, 583, 603, 604, 606, 607]}, "dispersion_cm-1": {"(ζ, 0, 0)": {"ζ = 0": [0, 0, 0, 30, 43, 44, 45, 47, 68, 71, 71, 79, 82, 82, 83, 84, 87, 96, 97, 104, 105, 106, 108, 120, 167, 168, 169, 170, 171, 173, 175, 176, 179, 180, 180, 181, 198, 202, 212, 217, 232, 235, 245, 252, 252, 265, 266, 268, 269, 271, 284, 284, 385, 395, 419, 421, 473, 474, 477, 484, 484, 487, 493, 534, 537, 539, 543, 549, 575, 579, 586, 603], "ζ = 1/4*": [30, 36, 42, 45, 51, 53, 53, 54, 66, 69, 73, 75, 77, 82, 86, 89, 92, 92, 97, 110, 115, 117, 118, 145, 145, 158, 160, 166, 170, 171, 171, 172, 176, 186, 194, 196, 205, 206, 212, 223, 236, 242, 248, 251, 255, 263, 268, 271, 274, 281, 281, 295, 370, 373, 390, 391, 472, 474, 478, 486, 492, 495, 501, 518, 536, 541, 543, 547, 591, 594, 599, 609], "ζ = 1/2": [44, 44, 50, 51, 61, 62, 64, 64, 65, 66, 66, 67, 77, 78, 79, 79, 108, 108, 109, 109, 124, 127, 129, 131, 156, 157, 157, 157, 170, 170, 172, 172, 186, 188, 190, 192, 211, 212, 213, 216, 238, 240, 242, 243, 269, 272, 274, 274, 298, 301, 307, 312, 340, 342, 348, 350, 476, 477, 480, 480, 500, 502, 504, 506, 540, 541, 542, 543, 608, 608, 611, 612]}, "(0, ζ, 0)": {"ζ = 0": [0, 0, 0, 30, 43, 45, 45, 47, 68, 69, 71, 71, 81, 82, 84, 87, 96, 97, 104, 105, 106, 108, 116, 120, 160, 168, 169, 170, 171, 173, 175, 176, 179, 180, 180, 181, 198, 200, 212, 217, 232, 235, 243, 252, 252, 256, 265, 266, 268, 270, 271, 284, 385, 391, 419, 422, 473, 474, 477, 481, 484, 484, 491, 493, 534, 537, 540, 543, 579, 586, 603, 653], "ζ = 1/4*": [26, 27, 34, 44, 45, 47, 48, 51, 59, 64, 66, 72, 74, 87, 89, 90, 90, 94, 102, 103, 109, 117, 119, 122, 161, 168, 169, 170, 173, 174, 176, 177, 179, 179, 181, 181, 192, 200, 206, 215, 230, 233, 245, 253, 254, 257, 264, 268, 271, 274, 278, 287, 385, 391, 416, 418, 460, 463, 466, 481, 483, 484, 491, 493, 534, 551, 555, 557, 578, 585, 602, 658], "ζ = 1/2": [40, 44, 45, 46, 46, 48, 52, 53, 53, 54, 69, 72, 82, 84, 85, 91, 95, 97, 98, 100, 102, 122, 125, 126, 161, 163, 168, 169, 173, 174, 177, 178, 179, 181, 181, 184, 189, 200, 203, 214, 229, 232, 247, 252, 256, 258, 263, 267, 271, 281, 284, 289, 385, 392, 412, 414, 450, 456, 459, 481, 483, 483, 491, 492, 531, 564, 567, 569, 577, 584, 602, 662]}, "(0, 0, ζ)": {"ζ = 0": [0, 0, 0, 30, 43, 44, 45, 47, 68, 70, 71, 81, 81, 82, 83, 84, 87, 96, 97, 104, 105, 106, 108, 120, 163, 168, 169, 170, 171, 173, 175, 177, 179, 180, 181, 189, 198, 201, 212, 217, 232, 235, 243, 252, 252, 265, 265, 266, 268, 271, 284, 290, 385, 393, 419, 421, 473, 474, 477, 481, 484, 484, 493, 534, 537, 540, 543, 549, 579, 585, 586, 603], "ζ = 1/4*": [22, 22, 36, 43, 44, 46, 49, 54, 66, 71, 71, 78, 79, 80, 83, 86, 91, 92, 97, 100, 102, 115, 127, 136, 148, 162, 162, 168, 170, 170, 172, 176, 177, 185, 190, 194, 203, 203, 211, 225, 235, 236, 247, 248, 253, 259, 265, 269, 270, 272, 283, 302, 365, 393, 396, 415, 474, 474, 479, 481, 483, 485, 500, 526, 535, 539, 544, 548, 586, 592, 594, 606], "ζ = 1/2": [38, 38, 41, 41, 45, 45, 64, 64, 72, 72, 75, 75, 76, 76, 85, 85, 87, 87, 91, 91, 122, 122, 138, 138, 152, 152, 164, 164, 168, 168, 171, 171, 185, 185, 191, 191, 207, 207, 220, 220, 238, 238, 244, 244, 258, 258, 269, 269, 278, 278, 299, 299, 351, 351, 404, 404, 474, 474, 482, 482, 483, 483, 512, 512, 537, 537, 546, 546, 598, 598, 603, 603]}}, "density_of_states": {"bin_width_cm-1": 40, "percent_of_modes": [2, 16, 12, 7, 14, 7, 10, 4, 2, 3, 1, 5, 6, 3, 5, 3, 0]}, "mean_frequency_cm-1": 250, "mean_frequency_by_element_cm-1": {"Cs": 64, "V": 322, "F": 278}, "debye_temperature_of_the_mean_frequency_K": 479, "widest_gap_cm-1": 28, "branch_groups": [{"branches": 52, "range_cm-1": [0, 320], "kinetic_energy_percent": {"F": 65, "Cs": 23, "V": 12}}, {"branches": 4, "range_cm-1": [334, 422], "kinetic_energy_percent": {"V": 70, "F": 30}}, {"branches": 16, "range_cm-1": [450, 662], "kinetic_energy_percent": {"F": 81, "V": 19}}], "zero_point_energy_meV_per_atom": 46.5, "vibrational_free_energy_meV_per_atom": {"50 K": 46, "100 K": 42, "200 K": 25, "298 K": -1, "600 K": -120, "1000 K": -335}, "vibrational_entropy_J_per_K_mol_atoms": {"50 K": 4.0, "100 K": 10.4, "200 K": 21.2, "298 K": 29.3, "600 K": 45.3, "1000 K": 57.7}, "isochoric_heat_capacity_J_per_K_mol_atoms": {"50 K": 6.5, "100 K": 12.4, "200 K": 18.6, "298 K": 21.4, "600 K": 23.9, "1000 K": 24.6}, "isochoric_specific_heat_at_298_K_J_per_g_K": 0.494, "mean_on_site_force_constant_N_per_m": {"Cs": 37, "V": 395, "F": 118}, "rms_displacement_along_one_axis_at_298_K_Å": {"Cs": 0.135, "V": 0.082, "F": 0.135}, "rms_displacement_along_one_axis_at_0_K_Å": {"Cs": 0.047, "V": 0.04, "F": 0.069}, "rms_displacement_by_axis_at_298_K_Å": {"Cs": {"a": 0.123, "b": 0.158, "c": 0.122}, "V": {"a": 0.077, "b": 0.091, "c": 0.077}, "F": {"a": 0.13, "b": 0.139, "c": 0.133}}}, "structure": {"cell": {"a": 7.757, "b": 6.568, "c": 10.971, "beta": 134.73}, "sites": [["Cs", "2e", 0, 0.4513, 0.25], ["Cs", "2f", 0.5, 0.5194, 0.25], ["V", "2a", 0, 0, 0], ["V", "2d", 0.5, 0, 0], ["F", "4g", 0.014, 0.2845, 0.9848], ["F", "4g", 0.2066, 0.0284, 0.2451], ["F", "4g", 0.2952, 0.0439, 0.5402], ["F", "4g", 0.4552, 0.2841, 0.987]], "relaxed_in": "r²SCAN+U (U = 1 eV on V)", "starting_structure": "a calculated one from the Materials Project"}, "ground_state": {"method": "r²SCAN+U", "program": "dft", "energy_above_hull_meV_per_atom": 0, "magnetic_order": "antiferromagnetic", "kind_of_order_is_decided_in_this_method": false}, "notes_on_the_results": {"notes": ["The zone's boundary is listed only where a wave doubles the cell. The softest mode there has 77% of its kinetic energy on Cs and 22% on F, and moves the atoms mostly along b. Cs moves furthest.", "The forces are those of its calculated antiferromagnetic order at 0 K.", "Its d or f orbitals are ordered, and how its modes split depends on which of their states the search found.", "The remaining notes are on the crystal's structure and ground state.", "The crystal's structure is within 0.1 Å of space group Pmmn.", "The crystal's relaxation began in space group Pmmn with 24 atoms in the primitive cell, and didn't keep that symmetry.", "The magnetic order is undecided, since the lowest states are too close to rank with confidence."]}, "run_times": {"this_property": ["r²SCAN+U single point, 175 runs (spin-polarised): from 64 s (48 atoms, 32 k-points) to 8.9 min (96 atoms, 16 k-points) on 16 vCPUs, summing to 9.9 h.", "PBEsol+U single point, 2 runs (48 atoms, 16 k-points, spin-polarised): 14 to 19 s each on 16 vCPUs (AMD EPYC).", "PBEsol+U search for the lowest filling of the orbitals (48 atoms, 4 k-points, spin-polarised, light settings): 3.7 min on 4 vCPUs (AMD EPYC).", "PBEsol+U relaxation, 2 runs (48 atoms, spin-polarised): 48 s (16 k-points, 9 steps) and 58 s (60 k-points, 2 steps) on 16 vCPUs (AMD EPYC).", "PBEsol+U single point with band energies, 2 runs (48 atoms, 60 k-points, spin-polarised): 57 s (bands at 29 k-points) and 60 s (bands at 20 k-points) on 16 vCPUs (AMD EPYC).", "PBEsol+U DFPT permittivity and Born charges with their ground state (48 atoms, 18 k-points, further k-points of its own for the field's response, spin-polarised): 9.7 min on 16 vCPUs (AMD EPYC).", "phonopy, phonon spectrum and thermal properties from given force constants (24 atoms): 5 s on 4 vCPUs (AMD EPYC).", "phonopy, phonon density of states from given force constants (24 atoms): 3 s on 4 vCPUs (AMD EPYC).", "phonopy, phonon dispersion from given force constants (24 atoms): 2 s on 4 vCPUs (AMD EPYC).", "Together these used 163 vCPU-hours."]}}